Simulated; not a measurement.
{"formula": "La2Au4Zn3Ge", "space_group": "P-4m2", "property": "plasma frequency and Fermi velocity", "method": {"name": "r²SCAN", "program": "The DFT code and BoltzTraP2 26.3.1", "known_error": "In our tests on 28 metals, its plasma frequencies missed the measured ones by 13% in the median and were mostly too high, most of all in the magnets Fe and FeSn, at 1.7 and 2.6 times the measured."}, "notes": ["BoltzTraP2 interpolated the bands from 654 irreducible k-points. The sums over the Fermi surface are at 300 K, without spin–orbit coupling. The plasma frequency is Drude's, unscreened. All electrons are taken to have one mean free path λ, which isn't calculated. Correlations that make electrons heavier are left out."], "values": {"plasma_frequency_eV": 3.86, "rms_fermi_velocity_1e5_m_per_s": 4.51, "resistivity_times_mean_free_path_1e-16_ohm_m2": 16.2, "lowest_plasma_frequency_eV": 2.09, "highest_plasma_frequency_eV": 4.5, "resistivity_times_mean_free_path_along_best_axis_1e-16_ohm_m2": 12.0, "resistivity_times_mean_free_path_along_worst_axis_1e-16_ohm_m2": 53.9}, "structure": {"cell": {"a": 4.498, "c": 10.235}, "sites": [["La", "2g", 0, 0.5, 0.2519], ["Au", "1a", 0, 0, 0], ["Au", "1b", 0.5, 0.5, 0], ["Au", "2g", 0, 0.5, 0.6289], ["Zn", "1c", 0.5, 0.5, 0.5], ["Zn", "2g", 0, 0.5, 0.8748], ["Ge", "1d", 0, 0, 0.5]], "relaxed_in": "r²SCAN", "starting_structure": "a calculated one from the Alexandria database"}, "ground_state": {"method": "r²SCAN", "program": "dft", "energy_above_hull_meV_per_atom": 56, "magnetic_order": "none"}, "notes_on_the_results": {"notes": ["The plasma frequency is 4.50 eV in the ab plane and 2.09 along c, with a root mean square of 3.86. On their own k-mesh, these sums have 0.58 states per eV and atom at the Fermi level.", "The resistivity times λ is 12.0 × 10⁻¹⁶ Ω m² in the ab plane and 53.9 along c, with a harmonic mean of 16.2."]}, "run_times": {"this_property": ["r²SCAN single point with band energies (10 atoms, 216 k-points, bands at 50 k-points): 33 s on 4 vCPUs (AMD EPYC).", "r²SCAN single point with band energies, 6 runs (10 atoms, 216 k-points): from 16 s (bands at 105 k-points) to 50 s (bands at 654 k-points) on 16 vCPUs, summing to 3.4 min.", "BoltzTraP2, band interpolation and Boltzmann transport, 4 runs (10 atoms, 7 bands): from 5 s (50 irreducible k-points) to 10 s (654 irreducible k-points) on 4 vCPUs (AMD EPYC), summing to 26 s.", "Together these used 58 vCPU-minutes."]}}